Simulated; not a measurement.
{"formula": "AgHgNiF6", "space_group": "C2/c", "property": "magnetic ground state among collinear orders", "method": {"name": "r²SCAN+U (U = 2.4 eV on Ni)", "program": "dft", "known_error": "On oxides and halides with a U in our tests, it told rightly whether a magnet has a net moment or is an antiferromagnet in 158 of 184, missed measured ordered moments by 0.3 μB on average, and gave an order to 10 of 11 that really have none. Its competing phases and elements may have used any of our builds. Put on one zero, their energies agreed within 0.13 meV per atom in nine of ten, but about one magnetic run in fifty ended in another state."}, "notes": ["The moments are spins alone, and a site's is that within a sphere whose radius is about 0.4 of its atom's shortest bond.", "A label such as F3 counts that element's sites, in the structure's order.", "The values with spin–orbit coupling rest on a further run, with no atom moved and the spins started along c. All the others leave it out."], "caution": "Some of these results are doubtful; see the notes after them.", "structure": {"cell": {"a": 5.383, "b": 10.283, "c": 9.017, "beta": 90.42}, "sites": [["Ag", "4a", 0, 0, 0], ["Hg", "4e", 0, 0.3223, 0.25], ["Ni", "4e", 0, 0.6494, 0.25], ["F", "8f", 0.1559, 0.2057, 0.6369], ["F", "8f", 0.1768, 0.487, 0.6348], ["F", "8f", 0.2036, 0.1445, 0.1161]], "relaxed_in": "r²SCAN+U (U = 2.4 eV on Ni)", "starting_structure": "a calculated one from the Alexandria database"}, "values": {"magnetic_order": "antiferromagnetic", "kind_of_order_is_decided_in_this_method": false, "net_moment_μB_per_formula_unit": 0.0, "site_moments_μB": {"Ag": [0.55, -0.55], "Ni": [1.69, -1.69], "F3": [0.06, -0.06], "F2": [0.06, -0.06]}, "with_spin_orbit": {"sizes_of_spin_moments_μB": {"Ag": 0.54, "Ni": 1.69}}, "without_it_on_the_same_k_points": {"sizes_of_spin_moments_μB": {"Ag": 0.55, "Ni": 1.69}}, "list_of_orders": [{"order": "Ag opposed to Ni (spins opposed in all of the Ag–Ni pairs at 3.94 Å, none of the Ag–Ag pairs at 4.45 Å and none of the Ni–Ni pairs at 5.51 Å)", "energy_meV_per_magnetic_atom": -69}, {"order": "the ground state's order (spins opposed in 2/3 of the Ag–Ni pairs at 3.94 Å, none of the Ag–Ag pairs at 4.45 Å and 2/3 of the Ni–Ni pairs at 5.51 Å)", "energy_meV_per_magnetic_atom": -40}, {"order": "spins opposed in half of the Ag–Ni pairs at 3.94 Å, none of the Ag–Ag pairs at 4.45 Å and all of the Ni–Ni pairs at 5.51 Å", "energy_meV_per_magnetic_atom": -35}, {"order": "parallel spins", "energy_meV_per_magnetic_atom": 0}]}, "ground_state": {"method": "r²SCAN+U", "program": "dft", "energy_above_hull_meV_per_atom": 55}, "notes_on_the_results": {"notes": ["By their coarse meshes of k-points, the list's energies can be several meV off.", "The crystal's relaxation began in space group P-31c with 18 atoms in the primitive cell, and didn't keep that symmetry.", "The magnetic order is undecided, since the lowest states are too close to rank with confidence. One of them has a net moment of 1.0 μB per formula unit, and the values are for another. Spins are opposed in all of the Ag–Ni pairs at 3.82 Å and in all at 3.84 Å. The spins form alternating (100) layers, 2.7 Å apart.", "This is the lowest state found from 14 collinear starts. The list's distances and energies, per Ag or Ni atom, are from rougher runs with fewer k-points, on the structure to which parallel spins first relaxed. With the two compared states relaxed and with the full k-points, this state lies 62 meV per Ag or Ni atom below parallel spins. The order that is lowest in the list ends 0.3 meV per Ag or Ni atom above this one. The gap depends on the order: in r²SCAN+U and on the same k-points, another state, with a net moment of 1.0 μB per formula unit, has a gap that is 0.09 eV narrower. The list leaves out further states, from −29 up.", "This order's structure is far from that of the state with which it's compared, and no relaxation from it ended with parallel spins, so their difference needn't be a coupling of the spins.", "The starting structure's symmetry leaves electrons in a partly filled degenerate level, which this order's lower symmetry splits. Parallel spins weren't found with it split alike, so the difference between the two isn't a coupling of spins alone.", "The crystal has moments on Ag, which has no U, and in our tests on such compounds the gap in r²SCAN+U was typically a third of HSE06's."]}}